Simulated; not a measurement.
{"formula": "InF3", "space_group": "R-3c", "property": "relaxed structure and ground state", "method": {"name": "optB88-vdW", "program": "VASP 6.6.1", "in_general": "The crystal is relaxed with density functional theory in VASP, a plane-wave PAW code, using optB88-vdW, a nonlocal van der Waals functional, with spin. DFT starts from a learned potential's guess (PET-MAD or PET-OMat) where that lies near the starting structure, and from the starting structure too where the guess goes far. A few collinear magnetic orders are tried wherever a moment survives, and the relaxation keeps the starting symmetry unless such an order lowers it. All this is at 0 K, for perfectly ordered crystals, without zero-point energy, spin–orbit coupling or a Hubbard U. VASP gives the energies, forces and stresses, and our own optimiser moves the atoms and the cell, with the stress corrected for the finite cutoff."}, "structure": {"cell": {"a": 5.206, "c": 14.797}, "sites": [["In", "6b", 0, 0, 0], ["F", "18e", 0.3482, 0, 0.25]], "relaxed_in": "optB88-vdW", "starting_structure": "a measured one from the Crystallography Open Database", "before_relaxation": {"space_group": "R-3c", "cell": {"a": 5.41, "c": 14.377}, "sites": [["In", "6b", 0, 0, 0], ["F", "18e", 0.3916, 0, 0.25]]}}, "values": {"volume_Å3_per_atom": 14.47, "density_g_per_cm3": 4.93, "formation_energy_eV_per_atom": -2.634, "band_gap_eV": 4.11, "least_direct_gap_eV": 4.13, "magnetic_order": "none"}, "measured": ["Measured at an unlisted temperature: a = 5.410 Å and c = 14.377 Å (Hoppe and Kissel, Journal of Fluorine Chemistry 24, 327, 1984; COD 1535574). The relaxed volume is 4.7% smaller. In the measured cell, the relaxed fractional coordinates put every atom within 0.24 Å of its measured place."], "notes_on_the_results": {"notes": ["Relaxed InF₃: space group R-3c, 8 atoms in the primitive cell, 14.47 Å³ per atom, 4.93 g/cm³", "Neighbours: In has 6 F at 2.10 Å [InF₆ octahedron]. F has 2 In at 2.10 Å (136° apart). The shortest In–In distance is 3.89 Å.", "DFT ends in this structure both from the starting structure and from a learned potential's guess.", "Formation energy: −2.634 eV per atom, from tetragonal In (space group I4/mmm) and F₂ molecules.", "Magnetism: no moments survive from a start with parallel spins.", "Band gap (optB88-vdW): 4.11 eV, indirect, from the zone-boundary point k = (0, 0.5, 1) to Γ. The least direct gap is 4.13 eV, at Γ. Here k is in the reciprocal axes of the conventional cell."]}, "run_times": {"this_calculation": ["VASP, optB88-vdW single point, 3 runs (8 atoms): from 26 s to 91 s (both of those: 50 k-points, spin-polarised, light settings) on 16 vCPUs, summing to 2.8 min.", "The learned potential PET-OMat, finite-difference Hessian to precondition DFT's relaxation, 2 runs (8 atoms): 11 s each on 4 vCPUs (AMD EPYC).", "VASP, optB88-vdW relaxation, 2 runs (8 atoms): 68 s (50 k-points, 4 steps) and 79 s (3×3×3 k-mesh, 6 steps) on 16 vCPUs (AMD EPYC).", "VASP, optB88-vdW single point with band energies (8 atoms, 108 k-points, bands at 90 k-points): 49 s on 16 vCPUs (AMD EPYC).", "Together these used 98 vCPU-minutes."]}}